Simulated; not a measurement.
{"formula": "Cd2FePuO6", "space_group": "R-3", "property": "orbital make-up of the electronic states", "method": {"name": "r²SCAN+U (U = 2.5 eV on Fe and 1 eV on Pu), with Löwdin's projections of the states", "program": "dft", "known_error": "We haven't tested it with a U on an f shell, and without a U another choice of orbitals often changes a share by 10 to 60% of itself, and typically moves a centre by 0.1 eV, or by 0.3 for an early metal's d and 0.7 for a metal's p."}, "notes": ["The DFT code projects the states on free atoms' orbitals, made orthogonal by Löwdin's method, and our own script averages over energy, so counts and shares are approximate.", "A shell's centre is the mean energy of the middle 80% of its filled states, over all its element's atoms, and its marks are the means around their 10% and 90% points. Its count includes its share of the bonds, so a formally empty shell has one too.", "What a shell has below the lowest energy that is counted, as in the 2s bands of N, O and F, is left out, so its count can be short.", "In our tests against measurement (in arXiv:1505.05245 and arXiv:2007.11150), r²SCAN put the d states of Zn and Cd 1.6 to 3.2 eV too high.", "Energies are from the valence-band top, and states are counted down to −12 eV, or −17 for Cd 4d. A shell may have gaps between its marks, so its centre is a mean and needn't be a level. Weight in a distant band can pull a mark far out, and the centre too.", "The U lowers the filled states of the shell that it acts on and raises the empty ones, so these figures depend on its size.", "In reality the 5f states of Pu are much changed by spin–orbit coupling and by correlation, which are left out, so their figures are only a rough guide.", "The shares of the highest filled and the lowest empty state are means over any states that are degenerate with them. Those within 0.3 eV can differ, since a flatter band nearby can outweigh that state.", "The rest of the states lies in shells that aren't named, such as most elements' outer s, or in no orbital, as between the atoms. Most metals' empty p shells aren't projected on, so their neighbours' counts and shares take in part of that weight.", "The d shell of Pu is wide enough to take in part of the neighbours' states, so its weight in the filled states can be too high.", "The remaining notes are on the crystal's structure and ground state.", "In our tests on oxides, the gap in r²SCAN with a U missed measured ones by 0.5 eV on average, and was about as often too wide as too narrow.", "r²SCAN+U can choose the wrong magnetic order, or give one to a crystal that really has none."], "caution": "The crystal's structure or ground state is in some doubt; see the notes after the results.", "structure": {"cell": {"a": 5.533, "c": 14.455}, "sites": [["Cd", "6c", 0, 0, 0.2711], ["Fe", "3a", 0, 0, 0], ["Pu", "3b", 0, 0, 0.5], ["O", "18f", 0.0036, 0.3953, 0.7443]], "relaxed_in": "r²SCAN+U (U = 2.5 eV on Fe and 1 eV on Pu)", "starting_structure": "a calculated one from the Alexandria database"}, "values": {"filled_shells": {"Cd 4d": {"electrons_per_atom": 9.9, "centre_eV": -7.13, "lower_mark_eV": -7.4, "upper_mark_eV": -5.7}, "Fe 3d": {"electrons_per_atom": 5.6, "centre_eV": -5.97, "lower_mark_eV": -7.3, "upper_mark_eV": -2.3}, "Pu 6d": {"electrons_per_atom": 1.7, "centre_eV": -3.71, "lower_mark_eV": -6.1, "upper_mark_eV": -1.9}, "Pu 5f": {"electrons_per_atom": 4.6, "centre_eV": -1.84, "lower_mark_eV": -3.4, "upper_mark_eV": -0.4}, "O 2p": {"electrons_per_atom": 5.0, "centre_eV": -2.55, "lower_mark_eV": -5.2, "upper_mark_eV": -0.8}}, "shares_within_0.3_eV_of_the_valence_band_top_percent": {"O 2p": 60, "Pu 5f": 30, "Fe 3d": 5, "Cd 4d": 1, "the rest": 4}, "shares_within_0.3_eV_of_the_conduction_band_bottom_percent": {"Pu 5f": 95, "O 2p": 3, "the rest": 2}, "shares_of_the_highest_filled_state_percent": {"O 2p": 60, "Pu 5f": 28, "Fe 3d": 7, "Cd 4d": 2, "the rest": 4}, "shares_of_the_lowest_empty_state_percent": {"Pu 5f": 90, "O 2p": 4, "the rest": 5}, "other_spins_edge_below_the_valence_band_top_eV": 0.64, "other_spins_edge_above_the_conduction_band_bottom_eV": 0.59, "top_and_bottom_have_opposite_spins": false}, "ground_state": {"method": "r²SCAN+U", "program": "dft", "energy_above_hull_meV_per_atom": 78, "magnetic_order": "ferromagnetic"}, "notes_on_the_results": {"notes": ["The remaining notes are on the crystal's structure and ground state.", "The ground state's moments on plutonium are the spins alone, without the orbital moments that spin–orbit coupling brings. The real moments on plutonium, and their order, may be quite different, or they may vanish.", "The electrons with a U may settle in several states, and this is the lowest that a search found in this cell."]}, "run_times": {"this_property": ["r²SCAN+U single point with density of states (10 atoms, 180 k-points, 12×12×12 k-mesh for the density of states, spin-polarised): 1.8 min on 16 vCPUs (Intel Xeon)."]}}